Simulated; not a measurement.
{"formula": "Cs2CaP4O12", "space_group": "I-4", "property": "band gap", "method": {"name": "HSE06, without phonons or spin–orbit coupling, but for the values that name the coupling", "program": "dft"}, "notes": ["Coordinates of k are in the reciprocal axes of the conventional cell."], "structure": {"cell": {"a": 7.747, "c": 10.318}, "sites": [["Cs", "4e", 0, 0, 0.1731], ["Ca", "2c", 0, 0.5, 0.25], ["P", "8g", 0.1643, 0.2024, 0.5247], ["O", "8g", 0.0362, 0.8145, 0.569], ["O", "8g", 0.1413, 0.6837, 0.057], ["O", "8g", 0.1759, 0.7319, 0.3552]], "relaxed_in": "r²SCAN", "starting_structure": "a guess, made by putting other elements into a known structure and scaling its cell"}, "values": {"band_gap_eV": 7.48, "gap_type": "indirect", "valence_top_at": "zone-boundary point k = (0.5, 0, 0.5)", "conduction_bottom_at": "Γ", "least_direct_gap_eV": 7.53, "least_direct_gap_at": "Γ", "band_gap_with_spin_orbit_eV": 7.47}, "ground_state": {"method": "r²SCAN", "program": "dft", "energy_above_hull_meV_per_atom": 34, "band_gap_eV": 6.44, "magnetic_order": "none"}, "notes_on_the_results": {"notes": ["The gap with spin–orbit coupling is HSE06's, less the 0.01 eV that the coupling takes from the gap in r²SCAN on this structure."], "on_the_method": {"known_error": "In our tests on 19 crystals other than halides to which it gave over 6 eV, HSE06 missed the measured gap, mostly an edge of absorption, by 0.65 eV on average, and was usually too narrow."}}, "run_times": {"this_property": ["HSE06 single point with band energies (19 atoms, 16 k-points, bands at 2 k-points): 27 s on 16 vCPUs (Intel Xeon).", "r²SCAN+SOC single point with band energies (19 atoms, 3×3×3 k-mesh, with a search for the band edges over many further k-points): 64 s on 16 vCPUs (Intel Xeon).", "Together these used 24 vCPU-minutes.", "Of these, the runs added for a study of the band edges with spin–orbit coupling (methods run: r²SCAN+SOC) used 17 vCPU-minutes.", "A calculation may also rest on runs that weren't added for it."]}}